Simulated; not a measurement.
{"formula": "Fr2LiYbCl6", "space_group": "Fm-3m", "property": "orbital make-up of the electronic states", "method": {"name": "r²SCAN+rVV10, with Löwdin's projections of the states", "program": "our DFT code", "known_error": "In our tests on 61 crystals, our DFT code and VASP agreed within 0.05 eV on a centre and 1 point on a share nine times in ten, but another choice of orbitals often changes a share by 10 to 60% of itself, and typically moves a centre by 0.1 eV, or by 0.3 for an early metal's d and 0.7 for a metal's p."}, "notes": ["Our DFT code projects the states on free atoms' orbitals, made orthogonal by Löwdin's method, and our own script averages over energy, so counts and shares are approximate.", "A shell's centre is the mean energy of the middle 80% of its filled states, over all its element's atoms, and its marks are the means around their 10% and 90% points. Its count includes its share of the bonds, so a formally empty shell has one too.", "Energies are from the valence-band top, and states are counted down to −12 eV, or −17 for Yb 5d and Cl 3p. A shell may have gaps between its marks, so its centre is a mean and needn't be a level. Weight in a distant band can pull a mark far out, and the centre too.", "The shares of the highest filled and the lowest empty state are means over any states that are degenerate with them. Those within 0.3 eV can differ, since a flatter band nearby can outweigh that state.", "The rest of the states lies in shells that aren't named, such as most elements' outer s, or in no orbital, as between the atoms. Most metals' empty p shells aren't projected on, so their neighbours' counts and shares take in part of that weight.", "The d shell of Yb is wide enough to take in part of the neighbours' states, so its weight in the filled states can be too high.", "These states are calculated without spin–orbit coupling, which would split Yb 4f.", "The remaining notes are on the crystal's structure and ground state.", "Nearly all the compounds of Fr from which the hull is built are copies of like elements' compounds, so a missing competing phase is likelier than usual.", "r²SCAN binds trivalent Yb too weakly, by about 0.6 eV for each Yb atom beyond its usual error, and divalent YbCl₂ by 0.4, in our tests against measurement. It also puts Yb's filled 4f levels too high, which narrows the gap of a compound of divalent Yb or closes it.", "Beside the open 4f shell of trivalent Ce, Eu or Yb, the gap in r²SCAN+rVV10 usually opens at the 4f levels, and was 4 to 8 times too narrow in our tests on five oxides.", "r²SCAN+rVV10 can choose the wrong magnetic order, or give one to a crystal that really has none."], "caution": "The crystal's structure or ground state is in some doubt; see the notes after the results.", "structure": {"cell": {"a": 10.408}, "sites": [["Fr", "8c", 0.25, 0.25, 0.25], ["Li", "4a", 0, 0, 0], ["Yb", "4b", 0.5, 0.5, 0.5], ["Cl", "24e", 0.2505, 0, 0]], "relaxed_in": "r²SCAN+rVV10", "starting_structure": "a guess, made by putting other elements into another crystal's structure, with its cell estimated from like compounds, by learned potentials and a fit to DFT's volumes"}, "values": {"filled_shells": {"Yb 5d": {"electrons_per_atom": 1.9, "centre_eV": null, "lower_mark_eV": null, "upper_mark_eV": -1.2}, "Yb 4f": {"electrons_per_atom": 13.1, "centre_eV": -1.52, "lower_mark_eV": -2.3, "upper_mark_eV": -0.5}, "Cl 3p": {"electrons_per_atom": 5.6, "centre_eV": -1.14, "lower_mark_eV": -2.4, "upper_mark_eV": -0.3}}, "shares_within_0.3_eV_of_the_valence_band_top_percent": {"Cl 3p": 87, "Yb 4f": 11, "the rest": 2}, "shares_within_0.3_eV_of_the_conduction_band_bottom_percent": {"Yb 4f": 86, "Cl 3p": 14, "the rest": 1}, "shares_of_the_highest_filled_state_percent": {"Cl 3p": 77, "Yb 4f": 20, "the rest": 3}, "shares_of_the_lowest_empty_state_percent": {"Yb 4f": 94, "Cl 3p": 5, "the rest": 1}, "other_spins_edge_below_the_valence_band_top_eV": 0.08, "other_spins_edge_above_the_conduction_band_bottom_eV": 5.3, "top_and_bottom_have_opposite_spins": false}, "ground_state": {"method": "r²SCAN+rVV10", "program": "our DFT code", "energy_above_hull_meV_per_atom": 0, "magnetic_order": "ferromagnetic", "kind_of_order_is_decided_in_this_method": false}, "notes_on_the_results": {"notes": ["Part of Yb 5d lies far down, among the s bands, which pull its lower mark down to −13.4 eV, and can pull its centre too, which comes out at −4.69 eV, so neither is given as a value.", "The remaining notes are on the crystal's structure and ground state.", "The magnetic order is undecided, since the states that were compared may fill their orbitals differently.", "A distortion to a lower symmetry strains the crystal by up to 0.5%, which is averaged out in the structure that is given."]}, "run_times": {"this_property": ["Our DFT code, r²SCAN+rVV10 single point with density of states (10 atoms, 5×5×5 k-mesh, 9×9×9 k-mesh for the density of states, spin-polarised): 55 s on 16 vCPUs (Intel Xeon)."]}}